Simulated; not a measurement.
{"film": "amorphous Ga–Zn oxide (Ga:Zn = 2:1)", "defect": "one added H", "method": "Plane-wave PAW DFT in VASP 6.6.1, with the potentials In_d, Ga_d_GW, Zn, O and H, at 450 eV, in a periodic amorphous cell of about 72 metal atoms, made self-consistent at the one k-point (¼, ¼, ¼). Each run begins with a rough one in PBEsol, which in a charged cell gives a BRMIX warning, as it starts from neutral atoms. Every run is a single point at a structure that r²SCAN relaxed in our DFT code, in a cell that a learned potential had quenched. A defect's structure is a minimum from a search about one site. It needn't be the lowest there, nor its charge the stable one. The cell has one defect for about 100 O, and a uniform background cancels any charge. Its O are matched to the perfect film's by the least movement, which also names any vacant site, and a distance from the defect is from the nearest of that site and its H. r²SCAN and LAK are meta-GGAs, and HSE06 is a screened hybrid. A shift is a core electron's binding energy, as XPS sees it, less its element's mean in the perfect cell. An initial-state shift has no hole, and is that of the depth of r²SCAN's 1s level, for the metals too. A shift with the hole comes from the cost in total energy of taking an electron from one atom's O 1s, In 3d, Ga 2p or Zn 2p shell and out of the cell, while the valence electrons relax, without spin, and the atoms and the other core electrons are held. That cost less the 1s level's depth is set against its mean over eight O, or two atoms of that metal, drawn at random from the perfect cell, and the difference is added to the initial-state shift. A defect's cell is aligned with the perfect one on the levels of the half of the atoms that lie furthest from the defect. The atoms described are any hydroxyl's O, the nearest metal to any H on metal and, where electrons are trapped, the nearby metal or pair of metals whose spheres gain most s electrons in r²SCAN. Beside an H, those must also match the metals that hold the electrons in our DFT code. If that leaves no O or no metal, the most changed one is added, which is that within 4 Å whose 1s level the defect moves most, up or down. In, Ga and Zn count as bonded to O within 2.65, 2.35 and 2.5 Å, and to H within 2.45, 2.2 and 2.25, and H to O within 1.3.", "film's_making": "The film is modelled by 8 cubic, periodic and stoichiometric cells of 168 atoms, with no surface and no hydrogen of their own. A learned potential cooled each from a melt, at 10 K/ps from 1,900 to 700 K, at no pressure. r²SCAN relaxed the cells to zero pressure, though a cube keeps a shear stress of about 1 GPa, and aged them: it put a vacancy (neutral, and +2) or a proton at each O, or a hydride beside each metal atom, relaxed, undid that and relaxed again, and kept any form that was over 0.04 eV lower with no O–O or metal–metal bond. A wider search can still find lower ones. A sputtered or ALD film isn't made so, and its structure may differ.", "known_errors": "An initial-state shift can have the wrong sign beside a defect: in our first 450 or so defects, r²SCAN's hole added 0.4 to 1.0 eV at a hydroxyl, and took 0.3 to 1.0 eV from a metal with trapped electrons, 0.2 ± 0.1 from a hydride's metal and 0.1 ± 0.2 from an O beside a vacancy. Beside a charged defect that was alone, with no free carriers, the shifts would be roughly 0.2 eV higher for each positive charge and lower for each negative one, which can be 100% of them, and that isn't added. The few drawn atoms leave the zero of the shifts with a hole unsure by about 0.04 eV, or 8% of a shift of 0.5 eV. In five defects' cells, a cutoff of 600 eV or four k-points moved r²SCAN's shifts by at most 0.01 eV, or 2% of their mean size. Between gases, such shifts were within about 5% of those of PySCF with all electrons, though each metal had only two or three gases. No larger cell was tried, and no second code has repeated a film.", "lab_check": "Against hydroxyls' measured O 1s shifts in eight crystalline hydroxides and oxyhydroxides, r²SCAN's were 14% (0.16 eV) off on average, mostly too small, which passes our bar of 25%. LAK's and HSE06's were 12% off. In amorphous InGaZnO₄, ZnGa₂O₄ and ZnAl₂O₄, seven separations of O 1s from a metal's line, less the same in that metal's own oxide, were 92% (0.23 eV) off in r²SCAN, which misses that bar, though the sources themselves scatter by 0.1 to 0.3 eV. The shifts of metal–metal bonds in GaSe and InSe had the right sign and were 33% too small, but are too few for a test. No shift at a vacancy or a hydride was checked.", "series": "XPS shifts: added H atoms in amorphous Ga–Zn oxide (Ga:Zn = 2:1)", "cell": {"name": "cell 3, site 103", "atoms_with_no_defect": "Ga48 Zn24 O96", "side_Å": 12.69, "film's_density_g/cm³": 5.08}, "charge": "−1", "hydrogen_is": "H on metal", "atoms_within_4_Å_of_the_defect_or_described_below,_by_their_numbers_in_this_cell,_xyz_in_Å": "H 168: 0.00 0.00 0.00; Ga 30: 1.24 0.80 -0.46; O 104: -2.05 -1.19 0.15; Ga 45: -0.70 -2.26 0.84; O 85: -0.81 0.02 -2.44; O 77: 1.98 1.45 1.11; O 156: 0.25 -1.51 2.24; O 88: 0.57 2.34 -1.33; Ga 11: -1.12 1.78 -1.80; O 102: 0.74 -2.67 -0.24; O 103: 2.38 -0.20 -1.46; O 82: -0.79 1.23 2.51; O 96: -2.21 1.93 -0.36; Ga 4: -2.22 -0.97 -1.71; Ga 10: -2.30 1.54 1.42; Ga 6: 1.86 -1.95 -1.63; Ga 46: 0.76 2.23 2.15; Ga 16: -0.55 -0.37 3.46; Zn 53: 2.07 -2.32 1.75; Ga 42: 0.38 -0.40 -3.79; O 117: 0.00 3.63 1.25", "about_this_form": ["This form came from a search for H on metal, which usually isn't the lowest at this charge: in r²SCAN a hydroxyl beside a metal–metal bond is often lower."], "atoms": [{"line": "O 1s of atom 96", "is": "the most changed O within 4 Å", "neighbours_(and_how_many_O_each_metal_has)": "Ga at 1.82 Å (4 O), Ga at 1.82 Å (4 O), Zn at 2.39 Å (5 O)", "from_the_defect_Å": 2.96, "in_the_perfect_film": "Ga at 1.80 Å (4 O), Ga at 1.81 Å (4 O)", "moved_from_there_Å": 0.15, "initial-state_shift_in_r²SCAN_eV": -0.54, "of_which_the_change_from_the_perfect_film_eV": 0.22, "shift_with_the_hole_eV": {"r²SCAN": -0.62, "LAK": -0.6, "HSE06": -0.65}}, {"line": "Ga 2p of atom 30", "is": "the nearest metal to an H on metal", "neighbours": "O at 1.83, 1.84 and 1.89 Å; H at 1.55 Å; nearest metal Ga at 2.88 Å", "from_the_defect_Å": 1.55, "in_the_perfect_film": "O at 1.85, 1.87, 1.89, 2.05 and 2.07 Å; nearest metal Zn at 2.72 Å", "moved_from_there_Å": 1.24, "initial-state_shift_in_r²SCAN_eV": -0.41, "of_which_the_change_from_the_perfect_film_eV": -0.45, "shift_with_the_hole_eV": {"r²SCAN": -0.5, "LAK": -0.51, "HSE06": -0.56}}], "other_atoms_within_4_Å": {"columns": "the atom (and its neighbours), its distance from the defect in Å, its initial-state shift in r²SCAN, and the change in that from the perfect film, in eV", "rows": ["O 104 (Ga3) 2.37 0.49 -0.02", "Ga 45 (4 O) 2.51 0.15 0.06", "O 85 (Ga3) 2.57 0.50 -0.04", "O 77 (Ga2Zn) 2.69 -0.21 -0.02", "O 156 (Ga2Zn) 2.72 0.10 0.08", "O 88 (Ga3) 2.75 -0.02 0.03", "Ga 11 (4 O) 2.76 0.01 0.16", "O 102 (Ga2Zn2) 2.78 0.24 -0.04", "O 103 (Ga2Zn) 2.81 -0.25 0.02", "O 82 (Ga3) 2.90 0.59 0.10", "Ga 4 (4 O) 2.97 -0.13 0.05", "Ga 10 (4 O) 3.11 -0.20 0.12", "Ga 6 (4 O) 3.15 -0.08 0.00", "Ga 46 (4 O) 3.19 0.10 0.07", "Ga 16 (4 O) 3.53 0.23 0.08", "Zn 53 (5 O) 3.57 0.54 0.08", "Ga 42 (4 O) 3.83 0.09 0.05", "O 117 (Ga2Zn) 3.84 -0.09 0.04"]}, "initial-state_shifts_in_r²SCAN_of_the_cell's_96_O": {"mean_change_from_the_perfect_film_of_the_10_within_4_Å_eV": 0.03, "greatest_eV": {"here": 1.12, "at_the_same_sites_in_the_perfect_film": 1.07}, "number_over_+0.8_eV": {"here": 5, "at_the_same_sites_in_the_perfect_film": 4}}, "rough_addition_to_the_shifts_beside_the_defect_if_it_were_alone,_with_no_background_or_free_carriers,_as_a_point_charge_in_the_film's_calculated_static_permittivity_eV": -0.25, "mean_seconds_for_one_hole_on_16_vCPUs,_with_the_last_two_starting_from_r²SCAN's_orbitals": {"the start in PBEsol": 218, "r²SCAN": 260, "LAK": 272, "HSE06": 2420}, "run_times": ["r²SCAN ground state, with core levels and field gradients, in VASP, 2 runs (168 to 169 atoms): 660 to 862 s each on 16 vCPUs (AMD EPYC, Intel Xeon).", "single points with a core hole in r²SCAN, then LAK, then HSE06, in VASP, 2 runs (169 atoms): 2,860 to 3,481 s each on 16 vCPUs (AMD EPYC, Intel Xeon).", "LAK ground state, with core levels and field gradients, in VASP (169 atoms): 561 s on 16 vCPUs (Intel Xeon).", "HSE06 ground state, with core levels and field gradients, in VASP (169 atoms): 2,779 s on 16 vCPUs (Intel Xeon)."]}